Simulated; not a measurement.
{"formula": "RbInH4", "space_group": "I4_1/a", "property": "orbital make-up of the electronic states", "method": {"name": "r²SCAN, with Löwdin's projections of the states", "program": "our DFT code", "known_error": "In our tests on 61 crystals, our DFT code and VASP agreed within 0.05 eV on a centre and 1 point on a share nine times in ten, but another choice of orbitals often changes a share by 10 to 60% of itself, and typically moves a centre by 0.1 eV, or by 0.3 for an early metal's d and 0.7 for a metal's p."}, "notes": ["Our DFT code projects the states on free atoms' orbitals, made orthogonal by Löwdin's method, and our own script averages over energy, so counts and shares are approximate.", "A shell's centre is the mean energy of the middle 80% of its filled states, over all its element's atoms, and its marks are the means around their 10% and 90% points. Its count includes its share of the bonds, so a formally empty shell has one too.", "Energies are from the valence-band top, and states are counted down to −12 eV, or −17 for Rb 4p, In 5s and In 5p. A shell may have gaps between its marks, so its centre is a mean and needn't be a level. Weight in a distant band can pull a mark far out, and the centre too.", "The shares of the highest filled and the lowest empty state are means over any states that are degenerate with them. Those within 0.3 eV can differ, since a flatter band nearby can outweigh that state.", "The rest of the states lies in shells that aren't named, such as most elements' outer s, or in no orbital, as between the atoms. Most metals' empty p shells aren't projected on, so their neighbours' counts and shares take in part of that weight.", "These states are calculated without spin–orbit coupling, which would split In 5p and Rb 4p.", "The remaining notes are on the crystal's structure and ground state.", "The gap in r²SCAN is typically 20 to 30% too narrow, by our tests."], "structure": {"origin_choice": 2, "cell": {"a": 5.656, "c": 13.952}, "sites": [["Rb", "4a", 0, 0.25, 0.125], ["In", "4b", 0, 0.25, 0.625], ["H", "16f", 0.0636, -0.0014, 0.6959]], "relaxed_in": "r²SCAN", "starting_structure": "a calculated one, made by putting other elements into a structure from the Materials Project or the Crystallography Open Database and relaxing it with the learned potential PET-OMat"}, "values": {"filled_shells": {"Rb 4p": {"electrons_per_atom": 6.0, "centre_eV": -9.51, "lower_mark_eV": -9.6, "upper_mark_eV": -9.4}, "In 5s": {"electrons_per_atom": 0.9, "centre_eV": -4.75, "lower_mark_eV": -5.1, "upper_mark_eV": -4.5}, "In 5p": {"electrons_per_atom": 2.0, "centre_eV": -0.92, "lower_mark_eV": -1.7, "upper_mark_eV": -0.3}, "H 1s": {"electrons_per_atom": 1.2, "centre_eV": -1.44, "lower_mark_eV": -4.8, "upper_mark_eV": -0.3}}, "shares_within_0.3_eV_of_the_valence_band_top_percent": {"H 1s": 70, "In 5p": 26, "the rest": 3}, "shares_within_0.3_eV_of_the_conduction_band_bottom_percent": {"In 5p": 27, "In 5s": 20, "H 1s": 19, "the rest": 34}, "shares_of_the_highest_filled_state_percent": {"H 1s": 73, "In 5p": 24, "the rest": 3}, "shares_of_the_lowest_empty_state_percent": {"In 5s": 53, "H 1s": 10, "the rest": 37}}, "ground_state": {"method": "r²SCAN", "program": "our DFT code", "energy_above_hull_meV_per_atom": 33, "magnetic_order": "none"}, "notes_on_the_results": {"notes": ["The highest energy at which Rb 4p holds most of the states is −9.41 eV, and the next band begins 3.95 eV above that."]}, "run_times": {"this_property": ["Our DFT code, r²SCAN single point with density of states (12 atoms, 5×5×5 k-mesh, 11×11×11 k-mesh for the density of states): 12 s on 16 vCPUs (Intel Xeon)."]}}